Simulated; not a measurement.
{"material": "amorphous Si₇₇C₁₅H₈ at 2.190 g/cm³", "nominal_atomic_percent": {"C": 15.0, "H": 8.0, "Si": 77.0}, "how_its_cells_were_made": "Learned potentials (NEPs) cooled 6 melts of about 106 atoms (starting temperature 2900 to 3400 K) at 6.8 to 430 K/ps, at the stated density. Of several coolings of each, the amorphous one of lowest energy was annealed by the learned potential PET-MAD. The amorphous ones were 1 from NEP89 and 5 from the NEP fitted to PBEsol. VASP, in r²SCAN+rVV10 without spin, then relaxed each glass's atoms at 0 K. Springs hindered gas molecules from forming while it was hot. The density is an input. So fast a quench leaves far more dangling bonds than a real film has, and the composition may really crystallise or unmix.", "cell": "Number 5 of 6. One cell's values scatter about the glass's.", "atoms_in_the_cell": {"C": 16, "H": 8, "Si": 81}, "structure": {"method": "A learned potential's quench, last relaxed in r²SCAN+rVV10 by our DFT code.", "cubic_cell_side_angstrom": 12.335, "positions_angstrom": {"C": [[0.95, 1.29, 5.35], [7.24, 11.18, 8.18], [8.4, 3.98, 8.23], [9.03, 6.8, 6.97], [5.57, 4.47, 9.36], [6.45, 8.36, 7.15], [3.8, 8.78, 11.32], [0.83, 6.2, 7.42], [4.92, 0.89, 8.62], [9.62, 9.71, 7.02], [6.51, 5.07, 6.17], [7.18, 10.64, 5.18], [8.51, 6.94, 1.85], [2.65, 5.85, 12.23], [6.96, 0.07, 10.95], [7.06, 7.45, 4.53]], "H": [[9.08, 9.16, 4.04], [4.71, 11.82, 2.64], [7.77, 8.52, 9.48], [5.3, 1.41, 4.06], [8.24, 9.69, 11.24], [6.08, 4.1, 3.66], [4.09, 6.06, 6.77], [2.67, 10.15, 3.72]], "Si": [[8.54, 3.43, 9.97], [7.26, 6.89, 6.31], [9.93, 8.07, 8.2], [12.1, 3.36, 9.6], [4.74, 5.41, 5.57], [11.37, 4.78, 5.38], [10.36, 9.84, 1.19], [11.37, 11.24, 11.94], [6.04, 1.74, 7.27], [10.34, 2.07, 10.61], [3.02, 4.04, 11.69], [2.92, 4.03, 5.01], [5.1, 7.31, 4.22], [0.02, 12.21, 6.14], [11.57, 0.68, 2.06], [1.2, 9.56, 8.88], [2.31, 3.55, 2.74], [1.32, 1.47, 9.47], [3.69, 4.17, 9.29], [8.29, 5.52, 11.07], [10.98, 8.86, 5.86], [4.19, 3.04, 1.13], [1.73, 5.69, 1.67], [8.57, 11.97, 4.71], [1.84, 8.89, 11.16], [10.65, 3.16, 3.86], [11.78, 5.7, 0.96], [11.82, 4.79, 7.71], [7.98, 1.75, 1.52], [4.94, 11.66, 1.17], [8.46, 2.08, 3.96], [6.63, 4.03, 7.75], [10.15, 7.48, 0.87], [0.45, 2.02, 3.71], [10.36, 11.25, 3.12], [6.51, 3.54, 0.78], [7.3, 4.28, 4.52], [8.23, 5.23, 1.05], [10.49, 12.07, 9.92], [2.62, 1.88, 5.97], [7.57, 9.17, 4.0], [5.02, 7.78, 1.8], [2.03, 7.1, 3.65], [1.44, 9.38, 3.28], [5.52, 1.08, 10.42], [3.29, 1.95, 8.3], [4.75, 0.94, 5.37], [5.35, 11.37, 8.24], [6.04, 6.09, 10.26], [10.0, 7.05, 10.64], [0.86, 12.23, 0.57], [6.39, 8.1, 9.03], [3.22, 8.46, 8.03], [1.86, 1.71, 11.74], [5.34, 11.02, 5.76], [1.67, 10.03, 0.99], [11.83, 5.48, 10.93], [2.36, 6.25, 8.64], [7.28, 8.44, 1.73], [3.98, 9.61, 0.71], [8.2, 10.06, 0.37], [6.34, 3.23, 10.67], [9.96, 11.69, 6.62], [4.29, 6.92, 11.95], [1.23, 5.69, 5.5], [1.51, 6.61, 10.88], [4.61, 9.39, 9.68], [7.69, 9.87, 6.9], [8.11, 11.75, 9.75], [10.06, 6.75, 5.32], [9.53, 5.23, 7.81], [12.05, 10.43, 4.55], [4.76, 8.77, 6.17], [8.07, 0.5, 7.61], [12.24, 7.93, 7.66], [10.26, 4.14, 1.74], [7.13, 12.12, 0.44], [4.02, 1.02, 12.24], [10.2, 2.07, 0.67], [8.35, 6.37, 3.7], [0.26, 11.82, 8.54]]}}, "density": {"method": "It's an input.", "g_per_cm3": 2.19}, "pressure": {"method": "The static pressure at that density, in r²SCAN+rVV10 by our DFT code.", "known_error": "It was within 1.5 GPa of VASP's in 19 films. It depends on the quench, and isn't a prediction of a deposited film's stress.", "gpa": -4.7}, "thermal_conductivity": {"method": "Calculated by the harmonic theory of Allen and Feldman, in r²SCAN+rVV10 without spin, by our plane-wave PAW DFT code. That relaxed the cell's atoms again at its volume, to 0.003 eV/Å, and found its force constants by perturbation theory, at 500 eV and the k-point (¼, ¼, ¼). They were interpolated to 4×4×4 wavevectors. The long-ranged forces of the Born charges are left out in this cell, where the filled and empty levels at that k-point, which may be a defect's, lie within 0.5 eV, and the levels there are smeared by 0.05 eV. A mode's diffusivity sums its couplings to the others by the heat flux, and we gave that sum's delta function a Gaussian's standard deviation of 1.1 meV, which is four spacings of the lower half of the modes. The modes have Bose–Einstein statistics, and the structure is frozen at every temperature. Anharmonicity, the long free paths of sound waves, any electrons' heat and a film's interfaces are left out.", "known_error": "It failed its check, and can read far too low. For 17 films of silicon nitride, silicon and carbon at room temperature, it gave a median 0.7 of the measured value, and 0.4 to 1.0 for eight in ten. It told them apart no better than one constant does. Hydrogenated silicon came out at a third of the measured value, and a bulk diamond-like carbon at under a tenth. Three carbon films read 0.8 to 1.5 at room temperature, and 0.4 to 0.9 at 100 K.", "cautions": ["Some of these results are doubtful; see the notes after them."], "at_300_k_w_per_m_k": 0.688, "along_x_y_and_z_at_300_k_w_per_m_k": [0.652, 0.742, 0.671], "by_temperature_w_per_m_k": {"100 K": 0.402, "150 K": 0.537, "200 K": 0.614, "250 K": 0.66, "300 K": 0.688, "400 K": 0.72, "500 K": 0.736, "600 K": 0.745}, "notes_on_the_results": {"cautions": ["In this cell, halving or doubling the Gaussian changes the value at 100 K by 16%."]}}, "run_times": ["r²SCAN+rVV10 relaxation, perturbation theory and Allen–Feldman sums in our DFT code (105 atoms): 1,305 s on 16 vCPUs (AMD EPYC)."]}